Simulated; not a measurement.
{"formula": "Mn", "space_group": "I-43m", "property": "surface energy and work function", "of": {"face": "(2 1 1)", "terminations": ["6 Mn, with 2 Mn at 0.68 Å beneath it as cut", "Mn, with 3 Mn at 0.13 Å beneath it as cut"]}, "method": {"name": "r²SCAN on a slab", "program": "dft", "known_error": "In our r²SCAN tests on four faces of Fe and Ni, work functions were 0.25 to 1.0 eV too low, and Fe's mean surface energy matched measurement; other magnets' are untested."}, "notes": ["Those differ slightly, which adds to the error of any difference between the runs, and can by itself fail a check.", "The slab was started in the crystal's magnetic order, and no other was tried at the face.", "The surface stress is rough: in our test on one face of a metal, it went from 0.8 to 1.9 N/m with the mesh and the thickness.", "The moments are sizes, for each element's outermost atoms, however deep those lie. Each is within a sphere whose radius is about 0.4 of its atom's shortest bond, so a change in that bond at the face changes the value by that alone.", "The cut breaks 62.9 Mn–Mn (2.45 to 3.20 Å) bonds per nm², for the two new faces together.", "The slab's two sides differ, so its energy and stress are their means, and any pair of numbers is in the order of the terminations.", "The slab is bare and stoichiometric. A learned potential (PET-OMat) chose its cut and starting positions, from which r²SCAN relaxed it, with its middle held. A reconstruction may have been missed, and no other thickness was tried.", "The remaining notes are on the crystal's structure and ground state.", "A real form can lie above another if it is made at high pressure or temperature. DFT can also misrank two forms, as r²SCAN puts rutile above anatase, and hcp Co above bcc.", "r²SCAN can give a metal moments that are too large, or that the real one lacks, and can choose the wrong order.", "r²SCAN's large moments on Mn made several metals' volumes over 5% too large in our tests."], "caution": "Some of these results are doubtful; see the notes after them.", "values": {"mean_surface_energy_J_per_m2": 1.58, "work_function_eV": [3.95, 3.83], "mean_tensile_surface_stress_averaged_over_directions_N_per_m": 1.5, "outer_atoms_move_out_from_slab_middle_A": [{"Mn": {"least": -0.07, "greatest": 0.23}}, {"Mn": -0.06}], "moment_within_spheres_of_topmost_atoms_μB": [{"Mn": 4.0}, {"Mn": 4.12}], "their_moment_within_spheres_in_the_crystal_μB": [{"Mn": 3.4}, {"Mn": 3.41}]}, "measured": ["The measured work function is 4.1 ± 0.2 eV, at room temperature, from the photoelectric threshold, on a polycrystalline film (Eastman, Physical Review B, 1970).", "A measured value depends on the face, and on how clean and flat the surface was.", "Measured on Mn (I-43m): work function 3.83 eV (recommended value).", "Measured on Mn (I-43m): work function 3.95 eV (approximate, photoelectric threshold).", "Measured on Mn (I-43m): work function 3.9 eV.", "Measured on Mn (I-43m): work function 4.1 eV (photoelectric).", "Measured on Mn (I-43m): work function 3.95 eV (mean of literature values).", "Measured on Mn (I-43m): work function 3.83 eV (average of many determinations)."], "structure": {"cell": {"a": 9.396}, "sites": [["Mn", "2a", 0, 0, 0], ["Mn", "8c", 0.1697, 0.1697, 0.1697], ["Mn", "24g", 0.0966, 0.0966, 0.7104], ["Mn", "24g", 0.1417, 0.1417, 0.4574]], "relaxed_in": "r²SCAN", "starting_structure": "a measured one from the Crystallography Open Database", "slab": {"atoms": 87, "thickness_A": 11.5, "surface_cell": {"a": 8.14, "b": 13.29, "gamma": 90.0}}}, "ground_state": {"method": "r²SCAN", "program": "dft", "energy_above_hull_meV_per_atom": 119, "magnetic_order": "ferrimagnetic"}, "notes_on_the_results": {"notes": ["Relaxing moves Mn atoms by up to 1.4 Å, so the values are of a face that has rearranged, and may no longer end as it was cut.", "Another cut of this face gives 1.67 J/m², as the mean of its two sides.", "Another cut of this face gives 1.62 J/m², as the mean of its two sides.", "The remaining notes are on the crystal's structure and ground state.", "Its volume ends 17% larger than in the measured structure from which it began, which is beyond the usual error.", "Another structure of this formula, in space group Im-3m, lies 119 meV per atom below the crystal."]}, "run_times": {"this_property": ["The learned potential PET-OMat, first guess at the structure, which DFT may not use (29 atoms): 7 s on 4 vCPUs (Intel Xeon).", "The learned potential PET-OMat, screening and relaxations of candidate slabs, 3 runs (at most 96 atoms): from 1.7 min (1 face) to 2.8 min (3 faces) on 16 vCPUs (AMD EPYC), summing to 6.3 min.", "r²SCAN relaxation in a fixed cell (58 atoms, 25 k-points, spin-polarised, cell with vacuum, 6 steps): 7.4 min on 16 vCPUs (AMD EPYC).", "r²SCAN relaxation in a fixed cell, 2 runs (87 atoms, 15 k-points, spin-polarised, cell with vacuum): 28 s (8 steps) and 34 s (10 steps) on one H100 GPU.", "r²SCAN relaxation in a fixed cell (87 atoms, 15 k-points, spin-polarised, cell with vacuum, 14 steps): 18 min on 32 vCPUs (AMD EPYC).", "r²SCAN single point, 4 runs (spin-polarised): from 4.5 min (29 atoms, 490 k-points) to 7.0 min (87 atoms, 36 k-points, cell with vacuum) on 16 vCPUs (AMD EPYC), summing to 22 min.", "r²SCAN single point, 4 runs (spin-polarised): from 6.8 min to 16 min (both of those: 87 atoms, 35 k-points, cell with vacuum) on 32 vCPUs, summing to 37 min.", "r²SCAN relaxation in a fixed cell (87 atoms, 16 k-points, spin-polarised, cell with vacuum, 6 steps): 6.7 h on 16 vCPUs (AMD EPYC).", "Together these used 146 vCPU-hours and 61 s of an H100.", "These runs were for 5 cuts of its faces together."]}}